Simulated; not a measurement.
{"formula": "Sr2Cu2CoO2S2", "space_group": "I4/mmm", "property": "dielectric response", "method": {"name": "r²SCAN finite displacements for the vibrations and the Born charges, by forces and Berry phases, and PBEsol+U (U = 3.32 eV on Co) perturbation theory for the electronic permittivity, at 0 K, in its magnetic order and averaged over that order's domains", "program": "dft", "known_error": "In our tests on magnetic insulators, nearly all with a U, PBEsol's electronic permittivity on its own structures was typically 17% above the measured one (17 crystals, whose mean errors ran from 5 to 40%), and in CrN, where it stood in as it does here, both permittivities were about 35% above those of one measured film."}, "notes": ["The indices and the reflectance, at normal incidence, hold well below the gap and above the vibrations, and the polarisability is by Clausius and Mossotti's relation. A single permittivity is a mean over directions, and the single index and the reflectance follow from the mean electronic permittivity. The principal indices are listed lowest first, and the birefringence is their spread.", "Tensors have x along a and y in the plane of a and b, and a Born tensor is that of the atom at its site's listed position, with a row for each direction of the field.", "The listed frequencies are harmonic, at Γ and transverse, with each degenerate set given once. Stability away from Γ wasn't calculated.", "The remaining notes are on the crystal's structure and ground state.", "r²SCAN can choose the wrong magnetic order, or give one to a crystal that really has none.", "r²SCAN puts the magnetic metals Cr, Fe and Co too low in energy beside many of their compounds, so this crystal's energy above the hull may be too high."], "caution": "Some of these results are doubtful; see the notes after them.", "structure": {"cell": {"a": 3.94, "c": 18.192}, "sites": [["Sr", "4e", 0, 0, 0.4076], ["Cu", "4d", 0, 0.5, 0.25], ["Co", "2a", 0, 0, 0], ["O", "4c", 0, 0.5, 0], ["S", "4e", 0, 0, 0.174]], "relaxed_in": "r²SCAN", "starting_structure": "a measured one from the Crystallography Open Database"}, "values": {"static_permittivity": 17.4, "electronic_permittivity": 7.18, "ionic_permittivity": 10.2, "refractive_index": 2.68, "principal_refractive_indices": [2.604, 2.717, 2.717], "birefringence": 0.113, "reflectance_below_the_gap": 0.208, "electronic_polarisability_Å3_per_formula_unit": 22.7, "static_permittivity_tensor": [[16.5, 0, 0], [0, 16.5, 0], [0, 0, 19.2]], "electronic_permittivity_tensor": [[7.38, 0, 0], [0, 7.38, 0], [0, 0, 6.78]], "born_charges_e": [{"site": "Sr", "mean": 2.76, "tensor": [[2.55, 0, 0], [0, 2.55, 0], [0, 0, 3.19]]}, {"site": "Cu", "mean": 0.78, "tensor": [[0.98, 0, 0], [0, 0.98, 0], [0, 0, 0.39]]}, {"site": "Co", "mean": 2.36, "tensor": [[2.81, 0, 0], [0, 2.81, 0], [0, 0, 1.45]]}, {"site": "O", "mean": -2.59, "tensor": [[-2.19, 0, 0], [0, -3.27, 0], [0, 0, -2.32]]}, {"site": "S", "mean": -2.13, "tensor": [[-2.21, 0, 0], [0, -2.21, 0], [0, 0, -1.99]]}], "infrared_active_frequencies_cm-1": [66, 100, 151, 153, 155, 172, 323, 341, 556], "permittivity_that_each_adds": [0.04, 0.82, 0.58, 2.08, 2.2, 2.19, 1.44, 0.55, 0.34], "other_optical_frequencies_cm-1": [70, 93, 108, 187, 202, 229, 275], "highest_polar_longitudinal_frequency_cm-1": 579}, "ground_state": {"method": "r²SCAN", "program": "dft", "energy_above_hull_meV_per_atom": 65, "magnetic_order": "antiferromagnetic"}, "notes_on_the_results": {"notes": ["Perturbation theory here doesn't take r²SCAN with spin, so the electronic permittivity is PBEsol+U's, on the same structure. HSE06 gave no electronic permittivity. The response to a field didn't converge with the k-points of our usual mesh, and no finer one was run. So PBEsol stood in for HSE06, with a U of 3.32 eV on Co. In our tests PBEsol+U's value was 8 to 34% above HSE06's in seven magnets, and 81% in one with a narrow gap, so it doesn't compare well with another crystal's in HSE06.", "Of the 10.2 that the ions add to the mean permittivity, 2.20 comes from the vibration at 155 cm⁻¹ (kinetic energy 65% S and 26% Cu), 2.19 from that at 172 cm⁻¹ (41% Sr, 37% Co, 11% S and 10% O) and 2.08 from that at 153 cm⁻¹ (75% S and 14% Co). The lowest vibration that adds 0.1 or more is at 100 cm⁻¹ (44% Cu, 30% Co and 14% Sr), and adds 0.82. The polar vibrations' mean frequency, weighted by what each adds and taken over inverse squares, is 164 cm⁻¹.", "The lowest optical vibration's kinetic energy is 65% Cu, 20% Sr and 10% Co, and the highest one's 91% O.", "With so narrow a gap the electronic permittivity can be far off.", "Whether it has a gap depends on its magnetic state, since it is a metal in at least one other that was tried.", "The structure's symmetry forbids piezoelectricity.", "For comparison, the crystal was relaxed again and calculated wholly in PBEsol, with a U of 3.32 eV on Co. Its volume there is 2.8% smaller. That gives a mean electronic permittivity of 7.22 and a static one of 17.8, with the lowest vibration at 72 cm⁻¹. That relaxation, and any run in PBEsol with phonons or Berry phases, count in this record's times, but not in its values.", "A separate calculation in HSE06, on the structure that is given, and free to go on to a finer k-mesh, gave a mean electronic permittivity of 5.53.", "The remaining notes are on the crystal's structure and ground state.", "In its magnetic order, a distortion strains the crystal by up to 0.9%, which is averaged out in the structure that is given.", "Without a U, the gap in r²SCAN of a compound with moments on an open d shell can be several times too narrow."]}, "run_times": {"this_property": ["r²SCAN finite-difference Γ-point phonons with their ground state (18 atoms, 120 k-points, spin-polarised): 25 min on 16 vCPUs (AMD EPYC).", "r²SCAN single point with Berry-phase polarisation, 13 runs (18 atoms, 7×7×7 k-mesh, spin-polarised): 2.9 to 12 min each on 16 vCPUs (AMD EPYC), summing to 76 min.", "HSE06 single point (18 atoms, 32 k-points, spin-polarised): 53 s on 16 vCPUs (AMD EPYC).", "HSE06 DFPT permittivity and Born charges with their ground state (18 atoms, 32 k-points, spin-polarised): 25 min on 32 vCPUs (AMD EPYC).", "PBEsol+U single point, 7 runs (18 atoms, spin-polarised): from 10 s (24 k-points, light settings) to 31 s (128 k-points) on 4 vCPUs (AMD EPYC), summing to 1.9 min.", "PBEsol+U single point (18 atoms, 189 k-points, spin-polarised): 19 s on 16 vCPUs (AMD EPYC).", "PBEsol+U search for the lowest filling of the orbitals, 3 runs (18 atoms, 15 k-points, spin-polarised, light settings): 6 to 33 s each on 4 vCPUs (AMD EPYC), summing to 45 s.", "PBEsol+U single point with band energies, 3 runs (18 atoms, spin-polarised): from 17 s (189 k-points, bands at 5 k-points) to 26 s (189 k-points, bands at 45 k-points) on 16 vCPUs (AMD EPYC), summing to 63 s.", "PBEsol+U single point with band energies (18 atoms, 128 k-points, bands at 5 k-points, spin-polarised): 34 s on 4 vCPUs (AMD EPYC).", "PBEsol+U DFPT permittivity and Born charges with their ground state (18 atoms, 120 k-points, 800-point k-mesh for the field's response in a reduced basis, spin-polarised): 12 min on 32 vCPUs (AMD EPYC).", "PBEsol+U relaxation (18 atoms, 36 k-points, spin-polarised, 6 steps): 18 s on 16 vCPUs (AMD EPYC).", "PBEsol+U DFPT Γ-point phonons, permittivity and Born charges with their ground state (18 atoms, 120 k-points, 800-point k-mesh for the field's response in a reduced basis, spin-polarised): 21 min on 32 vCPUs (AMD EPYC).", "Together these used 59 vCPU-hours."]}}